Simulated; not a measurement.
{"formula": "LaPd2Sb2", "space_group": "I4/mmm", "property": "relaxed structure and formation energy", "method": {"name": "r²SCAN", "program": "dft", "known_error": "On compounds other than oxides and halides in our tests, it missed measured formation enthalpies by 0.06 eV per atom and volumes by 1.6% on average. Its competing phases and elements may have used any of our builds. Put on one zero, their energies agreed within 0.13 meV per atom in nine of ten, but about one magnetic run in fifty ended in another state."}, "notes": ["A learned potential took the relaxation's first steps, and DFT finished it. No distortion of lower symmetry was looked for, except any that an order of spins or orbitals brings, so the crystal may be unstable against one.", "The values with spin–orbit coupling rest on a further run, with no atom moved. All the others leave it out.", "The hull is built from a list of measured and predicted phases of these elements, in the same method. Most of those were relaxed by a learned potential and then loosely by DFT, which in a few left the potential's cell as it was.", "In our tests the cohesive energies of 22 transition metals missed by 0.4 eV per atom on average, and a compound carries its elements' errors in proportion.", "The states at the Fermi level are averaged over about 0.1 eV.", "The formation energy is relative to double hcp La, fcc Pd (ferromagnetic in r²SCAN, unlike the real metal; the moments lower that metal by about 10 meV per Pd atom) and rhombohedral Sb."], "values": {"formation_energy_eV_per_atom": -0.916, "energy_above_hull_meV_per_atom": 39, "cohesive_energy_eV_per_atom": 4.36, "band_gap_eV": 0.0, "states_at_fermi_level_per_eV_per_atom": 0.31, "unenhanced_sommerfeld_coefficient_mJ_per_K2_per_mol_of_atoms": 0.74, "density_g_per_cm3": 8.56, "volume_Å3_per_atom": 23.1, "magnetic_order": "none", "formation_energy_with_spin_orbit_eV_per_atom": -0.91, "band_gap_with_spin_orbit_eV": 0.0, "states_at_fermi_level_with_spin_orbit_per_eV_per_atom": 0.32, "dimensions_of_bonding": 3, "is_polar": false, "nearest_neighbours_Å": {"Pd–Sb": 2.65, "La–Sb": 3.52}, "neighbours": {"La": "8 Sb at 3.52 Å and 8 Pd at 3.60 Å [2 more Sb at 4.14 Å]", "Pd": "4 Sb at 2.65 Å, 4 Pd at 3.22 Å and 4 La at 3.60 Å", "Sb": "4 Pd at 2.65 Å, 1 Sb at 2.84 Å and 4 La at 3.52 Å [1 more La at 4.14 Å]"}, "lowest_mixture_of_other_formulas": [{"formula": "La3Pd6Sb5", "space_group": "Pmmn", "share_of_atoms": 0.56, "formation_energy_eV_per_atom": -0.994, "structure_is_by_analogy": true}, {"formula": "La2Pd3Sb4", "space_group": "Pnma", "share_of_atoms": 0.36, "formation_energy_eV_per_atom": -0.968, "structure_is_by_analogy": true}, {"formula": "PdSb", "space_group": "P6_3/mmc", "share_of_atoms": 0.08, "formation_energy_eV_per_atom": -0.429, "structure_is_from": "the Materials Project"}], "energy_above_that_mixture_meV_per_atom": 23}, "measured": ["Measured on LaPd2Sb2 (P4/nmm): Sommerfeld coefficient 1.38 mJ/(K² mol of atoms) (from the heat capacity).", "Measured on LaPd2Sb2 (CaBe2Ge2 type, P4/nmm): Sommerfeld coefficient 1.38 mJ/(K²·mol of atoms) (polycrystal, specific heat).", "Measured on LaPd2Sb2 (CaBe2Ge2 type, P4/nmm): band gap 0 eV (a metal, no gap).", "Measured on LaPd2Sb2 (P4/nmm): band gap 0 eV (a metal, no gap)."], "structure": {"cell": {"a": 4.557, "c": 11.125}, "sites": [["La", "2a", 0, 0, 0], ["Pd", "4d", 0, 0.5, 0.25], ["Sb", "4e", 0, 0, 0.3724]], "relaxed_in": "r²SCAN", "before_relaxation": {"source": "a calculated one from the Alexandria database", "space_group": "I4/mmm", "cell": {"a": 4.593, "c": 11.106}, "sites": [["La", "2a", 0, 0, 0], ["Pd", "4d", 0, 0.5, 0.25], ["Sb", "4e", 0, 0, 0.3717]]}}, "notes_on_the_results": {"notes": ["The crystal lies 39 meV per atom above another structure of this formula, one from the Materials Project in space group P4/nmm. That structure has a formation energy of −0.955 eV per atom and 23.0 Å³ per atom, and is listed with 10 atoms in its primitive cell. On its own mesh of k-points, that structure's gap is zero in r²SCAN. The Materials Project or the COD lists a sample in that space group.", "The relaxed crystal is itself among the listed phases, one built by analogy with a form of LaPd₂As₂.", "No lower state came from starting with parallel or opposed spins."]}, "run_times": {"relaxation_and_ground_state": ["The learned potential PET-MAD, first guess at the structure, which DFT may not use (5 atoms): 16 s on 4 vCPUs (AMD EPYC).", "r²SCAN single point, 8 runs: from 5 s (5 atoms, 256 k-points, light settings) to 25 s (10 atoms, 128 k-points, spin-polarised, light settings) on 4 vCPUs (Intel Xeon), summing to 1.8 min.", "r²SCAN single point (10 atoms, 128 k-points, spin-polarised, light settings): 7 s on 16 vCPUs (AMD EPYC).", "r²SCAN relaxation (5 atoms, 400 k-points, 5 steps): 26 s on 4 vCPUs (Intel Xeon).", "r²SCAN relaxation (5 atoms, 864 k-points, 5 steps): 12 s on 16 vCPUs (AMD EPYC).", "r²SCAN single point with band energies (5 atoms, 400 k-points, bands at 172 k-points): 14 s on 4 vCPUs (Intel Xeon).", "r²SCAN single point with density of states (5 atoms, 147 k-points, 1,176-point k-mesh for the density of states): 10 s on 4 vCPUs (AMD EPYC).", "r²SCAN+SOC single point with density of states (5 atoms, 147 k-points, 1,176-point k-mesh for the density of states): 7 s on 16 vCPUs (AMD EPYC).", "Together these used 18 vCPU-minutes."]}}